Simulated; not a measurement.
{"material": "amorphous SiO₂/largely crystalline HfO₂ with an oxide layer of 50% Ga and 50% In, at 10.9×10¹⁴ cations/cm²", "family": "thinner and thicker dipole layers between amorphous silica and largely crystalline hafnia", "design": {"dopant": "In", "codopant": "Ga", "share": 50, "cations": 12}, "added_cations_1e14_per_cm2": {"Ga": 5.44, "In": 5.44}, "method": "Learned potentials made this structure. NEP89 quenched the two films, and PET-MAD relaxed them, and then, with every mass set to 25 u, melted the middle of the stack at 5000 K, held it at 3200 K for 4.5 ps, cooled it to 1400 K in 9 ps and then to 100 K, and relaxed it. r²SCAN at 500 eV (PAW, Γ point, dipole correction) then relaxed it for up to 12 steps, towards 0.12 eV/Å. Atoms tagged 0 stayed where the potentials put them, and those tagged 2 moved as one body. The undoped stacks' and crystalline oxides' values were calculated beforehand in the DFT code, with the same PAW files. A threshold shift is the vacuum step of a blank, which is the same stack with a layer of HfO₂, less this stack's. The blank's layer has as many cations as this one. What HSE06 adds to the blank is taken from a blank with eight. No cell was tested for whether bonds still join the silica to the hafnia.", "check_against_measurements": "At this dose the method failed its check. With La, Al and Y, mean shifts from the blank were 0.37 V off, where predicting no shift gives 0.29, though the three came out in the measured order. From the stack with no layer, which wasn't the check's zero, they were 0.20 V off. The measured values were interpolated or scaled from other doses, and the other elements and quantities are unchecked at this one. No measured shift was compared for Ga. No measured shift was compared for In.", "limits": "There is no silicon channel, gate metal or fixed charge, and the layer was put at the interface by hand. The potentials have no explicit long-range electrostatics. PET-MAD's energies favour large dipoles more than r²SCAN's do, so it probably exaggerates differences between layers. The slab's free faces can set its gap. The melt's height is fixed by an assumed volume for each oxide, which the added thickness mostly repeats.", "note": "This is one small glass. Its step scatters from glass to glass by 0.6 to 1.2 V, depending on the layer, so only the mean of many is a prediction. A state's shares are as the DFT code divides it among the atoms, and another division would give other shares.", "zero_of_the_shifts": "The blank only adds HfO₂ to HfO₂, which should shift nothing, yet its vacuum step lies 0.41 ± 0.05 V from that of the stack with no layer, for an unknown cause. So the zero of these shifts is unsure by about that much, and those from the blank were mostly more negative than the measured ones. This layer's mean shift is negative from the blank and positive from the stack with no layer, so the calculation doesn't show which way it moves a threshold.", "threshold_shift_of_all_cells_V": {"mean": -0.045, "standard_error": 0.074, "cells": 126, "mean_from_the_stack_with_no_layer": 0.359}, "r2SCAN": {"vacuum_step_hafnia_less_silica_eV": -2.075, "slab_gap_eV": 2.869, "highest_filled_state_shares": {"O": 0.94, "Si": 0.02, "Hf": 0.01, "Ga": 0.03, "In": 0.0}, "lowest_empty_state_shares": {"O": 0.57, "Si": 0.01, "Hf": 0.11, "Ga": 0.08, "In": 0.23}, "threshold_shift_V": 0.144, "largest_force_left_eV_per_angstrom": 0.179, "dopants": {"Ga": {"effective_coordination_number": 4.13, "oxygen_bond_angstrom": 1.867, "share_of_its_oxygens_on_Si": 0.29, "share_of_its_oxygens_on_Hf": 0.71}, "In": {"effective_coordination_number": 5.09, "oxygen_bond_angstrom": 2.142, "share_of_its_oxygens_on_Si": 0.26, "share_of_its_oxygens_on_Hf": 0.81}}, "Si_O_Si_bridges": 42, "oxygens_on_one_Si": 13, "O_O_bonds": 0}, "structure_from_the_learned_potentials": {"cell_angstrom": [10.5, 10.5, 30.0], "elements": "O O O Si O Si O Si O O O Si Si O Si O Si O O Si O O O Si Si O O O Si Si O Si O Si O Si O Si O Si O O Si O Si O O O O Si O O O O O O O O O O Si O Si O Si O O O O O Si O O O O O Hf O Hf Hf Hf Hf O O O O Hf O O Hf O O Hf O O Hf O O Hf O O O Hf O O O O Hf O Hf Hf O O O Hf O Hf O Hf O Hf O O Hf O O O O O O O O O O Hf Hf O Hf O Hf O O Hf O O O O Ga O O In O O O O In In O O Ga Ga O Ga O O In O In In O Ga O Ga O", "tags": "000101100101110000010110110111000110101010011011010010101100001101010001111121112211212122222212221121112121221222111212111222212112112122122112111111111111111111111111111111", "positions_angstrom": [[5.747, 2.725, 7.827], [1.735, 3.892, 5.858], [0.318, 4.396, 8.004], [6.234, 3.093, 9.313], [6.294, 5.914, 7.687], [4.732, 4.027, 11.675], [0.724, 4.012, 10.616], [0.259, 4.372, 6.377], [9.318, 0.576, 5.596], [6.112, 2.888, 17.016], [5.131, 6.697, 5.591], [9.704, 7.377, 11.037], [0.457, 5.122, 9.488], [7.298, 1.419, 12.615], [8.843, 1.992, 6.256], [10.344, 5.91, 5.974], [7.461, 5.685, 8.789], [9.013, 8.357, 6.236], [1.593, 8.544, 7.96], [6.776, 7.865, 10.76], [6.5, 4.325, 5.636], [5.76, 8.799, 9.9], [9.285, 8.764, 14.69], [5.953, 2.95, 6.238], [1.667, 7.868, 9.451], [6.172, 7.655, 12.315], [3.918, 0.04, 8.823], [9.697, 5.983, 10.16], [5.298, 3.132, 15.598], [4.296, 8.95, 9.177], [9.634, 3.344, 5.766], [9.035, 6.769, 6.438], [1.346, 0.962, 8.629], [2.148, 3.964, 12.814], [4.871, 2.441, 12.142], [6.416, 5.857, 6.057], [0.436, 8.269, 10.428], [2.049, 9.017, 6.478], [6.435, 1.729, 10.183], [10.226, 0.905, 8.659], [6.874, 6.393, 10.115], [4.352, 7.884, 7.93], [3.193, 3.701, 6.586], [1.639, 6.247, 9.304], [6.052, 6.36, 13.419], [0.735, 9.336, 5.62], [3.074, 8.392, 10.108], [5.661, 5.03, 12.582], [9.304, 1.963, 7.825], [5.973, 1.271, 11.701], [8.743, 6.346, 8.011], [9.842, 10.011, 7.933], [1.422, 4.941, 13.869], [4.4, 3.028, 5.673], [8.336, 8.298, 10.86], [3.531, 5.275, 7.067], [5.17, 4.018, 10.123], [1.528, 2.441, 12.513], [7.236, 1.981, 5.921], [2.794, 10.474, 6.585], [9.833, 9.723, 6.333], [7.792, 6.409, 5.483], [7.809, 2.328, 13.839], [6.532, 3.148, 14.507], [3.943, 6.858, 6.693], [9.802, 1.087, 10.207], [7.516, 4.09, 9.106], [9.881, 6.905, 12.554], [2.828, 7.73, 5.88], [3.059, 2.506, 7.708], [2.815, 0.906, 7.938], [5.413, 10.325, 12.054], [2.213, 0.288, 17.597], [6.02, 5.444, 20.338], [4.102, 2.669, 18.859], [2.242, 8.061, 20.737], [0.633, 5.604, 24.087], [3.247, 10.109, 13.538], [4.167, 7.075, 16.531], [0.862, 1.375, 20.517], [2.384, 8.269, 22.982], [7.632, 5.605, 24.087], [0.475, 5.168, 18.484], [5.03, 0.062, 18.687], [7.633, 6.858, 22.503], [4.508, 4.555, 15.76], [9.382, 8.268, 22.985], [5.82, 2.839, 20.82], [7.63, 4.134, 22.699], [5.879, 3.018, 22.989], [0.631, 9.384, 22.699], [9.38, 4.457, 24.514], [7.633, 0.353, 24.093], [7.63, 1.607, 22.511], [5.926, 7.975, 20.649], [0.632, 0.352, 24.093], [5.887, 9.706, 24.514], [2.382, 4.455, 24.517], [5.849, 3.904, 19.008], [2.467, 2.732, 20.861], [7.635, 9.386, 22.696], [7.602, 2.417, 19.1], [2.704, 1.412, 13.907], [5.811, 0.322, 21.086], [5.877, 1.65, 24.465], [8.105, 7.446, 18.564], [2.38, 6.898, 24.455], [2.089, 9.18, 19.031], [5.882, 6.9, 24.457], [4.131, 5.605, 24.085], [0.976, 1.847, 16.945], [4.128, 4.132, 22.697], [9.38, 9.704, 24.517], [9.384, 1.648, 24.465], [9.415, 3.703, 19.11], [9.373, 7.987, 20.742], [2.53, 4.019, 18.978], [2.379, 1.645, 24.468], [4.955, 9.141, 13.705], [5.879, 4.459, 24.511], [4.212, 1.391, 20.422], [7.872, 10.242, 19.783], [9.3, 5.226, 20.531], [2.38, 3.015, 22.992], [0.632, 6.857, 22.502], [4.132, 6.858, 22.502], [2.384, 9.703, 24.512], [9.506, 2.453, 20.792], [9.384, 6.898, 24.459], [0.229, 10.317, 19.402], [2.249, 6.202, 16.296], [0.632, 1.605, 22.51], [5.987, 6.906, 16.996], [2.583, 0.18, 20.38], [9.38, 3.017, 22.991], [7.737, 6.482, 20.329], [4.129, 1.606, 22.51], [5.885, 8.269, 22.983], [0.867, 2.637, 18.97], [4.134, 0.352, 24.092], [4.136, 9.385, 22.698], [7.757, 4.813, 18.384], [9.202, 9.1, 18.829], [0.632, 4.132, 22.7], [8.291, 1.314, 15.058], [2.081, 3.474, 16.837], [8.457, 10.128, 17.141], [6.111, 9.554, 19.792], [2.372, 5.416, 20.386], [6.326, 9.841, 14.882], [7.794, 6.202, 16.781], [4.019, 8.912, 15.771], [7.423, 6.28, 14.312], [1.21, 1.28, 15.107], [0.53, 7.958, 18.248], [4.194, 0.134, 16.821], [0.58, 6.514, 20.41], [9.028, 3.165, 13.205], [3.194, 4.535, 11.712], [2.593, 4.571, 15.366], [0.603, 6.424, 17.102], [3.255, 3.376, 13.956], [7.387, 1.393, 20.658], [4.202, 5.165, 18.51], [3.559, 7.956, 18.339], [10.077, 2.574, 11.527], [9.623, 2.661, 17.233], [7.822, 1.649, 17.129], [4.121, 6.655, 20.221], [4.341, 1.729, 15.454], [9.181, 7.056, 14.179], [9.665, 6.266, 15.922], [8.103, 9.919, 15.246], [4.84, 7.041, 14.283]]}, "structure_after_r2SCAN": {"cell_angstrom": [10.5, 10.5, 30.0], "elements": "O O O Si O Si O Si O O O Si Si O Si O Si O O Si O O O Si Si O O O Si Si O Si O Si O Si O Si O Si O O Si O Si O O O O Si O O O O O O O O O O Si O Si O Si O O O O O Si O O O O O Hf O Hf Hf Hf Hf O O O O Hf O O Hf O O Hf O O Hf O O Hf O O O Hf O O O O Hf O Hf Hf O O O Hf O Hf O Hf O Hf O O Hf O O O O O O O O O O Hf Hf O Hf O Hf O O Hf O O O O Ga O O In O O O O In In O O Ga Ga O Ga O O In O In In O Ga O Ga O", "tags": "000101100101110000010110110111000110101010011011010010101100001101010001111121112211212122222212221121112121221222111212111222212112112122122112111111111111111111111111111111", "positions_angstrom": [[5.747, 2.725, 7.827], [1.735, 3.892, 5.858], [0.318, 4.396, 8.004], [6.23, 3.112, 9.286], [6.294, 5.914, 7.687], [4.609, 4.097, 11.559], [0.736, 4.188, 10.74], [0.259, 4.372, 6.377], [9.318, 0.576, 5.596], [6.128, 3.241, 16.717], [5.131, 6.697, 5.591], [9.729, 7.482, 10.93], [0.488, 5.2, 9.457], [7.229, 1.562, 12.48], [8.843, 1.992, 6.256], [10.344, 5.91, 5.974], [7.461, 5.685, 8.789], [9.013, 8.357, 6.236], [1.593, 8.544, 7.96], [6.813, 7.928, 10.666], [6.5, 4.325, 5.636], [5.813, 8.851, 9.797], [8.759, 9.021, 14.143], [5.953, 2.95, 6.238], [1.722, 7.9, 9.442], [6.184, 7.751, 12.194], [3.918, 0.04, 8.823], [9.735, 6.057, 10.1], [5.244, 3.433, 15.337], [4.324, 8.968, 9.15], [9.634, 3.344, 5.766], [9.035, 6.769, 6.438], [1.346, 0.962, 8.629], [1.881, 4.142, 12.24], [4.741, 2.47, 12.014], [6.416, 5.857, 6.057], [0.484, 8.349, 10.37], [2.049, 9.017, 6.478], [6.398, 1.725, 10.097], [10.226, 0.905, 8.659], [6.909, 6.42, 10.105], [4.352, 7.884, 7.93], [3.193, 3.701, 6.586], [1.688, 6.28, 9.276], [5.975, 6.45, 13.247], [0.735, 9.336, 5.62], [3.127, 8.399, 10.112], [5.518, 5.14, 12.428], [9.304, 1.963, 7.825], [5.9, 1.331, 11.599], [8.743, 6.346, 8.011], [9.842, 10.011, 7.933], [1.207, 5.066, 13.4], [4.4, 3.028, 5.673], [8.364, 8.382, 10.712], [3.531, 5.275, 7.067], [5.183, 4.049, 10.054], [1.495, 2.48, 12.201], [7.236, 1.981, 5.921], [2.794, 10.474, 6.585], [9.833, 9.723, 6.333], [7.792, 6.409, 5.483], [7.718, 2.558, 13.639], [6.46, 3.407, 14.229], [3.943, 6.858, 6.693], [9.772, 1.073, 10.194], [7.516, 4.09, 9.106], [9.918, 7.058, 12.445], [2.828, 7.73, 5.88], [3.059, 2.506, 7.708], [2.815, 0.906, 7.938], [5.414, 10.366, 11.95], [2.351, 0.563, 17.218], [6.046, 5.83, 19.925], [4.141, 3.042, 18.504], [2.278, 8.424, 20.402], [0.7, 5.956, 23.718], [3.22, 10.326, 13.365], [4.179, 7.112, 16.29], [0.941, 1.713, 20.15], [2.451, 8.62, 22.613], [7.699, 5.957, 23.718], [0.506, 5.481, 18.114], [5.099, 0.385, 18.309], [7.701, 7.209, 22.134], [4.446, 4.847, 15.411], [9.449, 8.62, 22.616], [5.838, 3.211, 20.47], [7.698, 4.485, 22.33], [5.947, 3.369, 22.62], [0.699, 9.735, 22.33], [9.448, 4.809, 24.145], [7.701, 0.704, 23.724], [7.697, 1.958, 22.142], [6.008, 8.342, 20.319], [0.7, 0.703, 23.724], [5.954, 10.057, 24.145], [2.45, 4.806, 24.148], [5.892, 4.233, 18.663], [2.529, 3.064, 20.507], [7.702, 9.738, 22.327], [7.622, 2.755, 18.799], [2.76, 1.692, 13.608], [5.872, 0.68, 20.721], [5.944, 2.001, 24.096], [8.182, 7.75, 18.238], [2.448, 7.249, 24.086], [2.168, 9.515, 18.64], [5.949, 7.252, 24.088], [4.198, 5.956, 23.716], [1.035, 2.087, 16.616], [4.196, 4.483, 22.328], [9.447, 10.055, 24.148], [9.451, 1.999, 24.096], [9.492, 4.031, 18.748], [9.441, 8.344, 20.396], [2.571, 4.367, 18.537], [2.447, 1.996, 24.099], [4.812, 9.247, 13.581], [5.947, 4.811, 24.142], [4.259, 1.737, 20.045], [7.963, 10.568, 19.474], [9.366, 5.574, 20.177], [2.447, 3.366, 22.623], [0.699, 7.208, 22.133], [4.2, 7.209, 22.133], [2.452, 10.054, 24.143], [9.585, 2.8, 20.425], [9.452, 7.25, 24.09], [0.295, 10.691, 18.964], [2.189, 6.417, 15.872], [0.699, 1.956, 22.141], [6.024, 7.366, 16.65], [2.647, 0.516, 19.997], [9.447, 3.368, 22.622], [7.795, 6.82, 19.995], [4.196, 1.957, 22.141], [5.952, 8.62, 22.614], [0.955, 2.971, 18.615], [4.202, 0.704, 23.723], [4.204, 9.736, 22.33], [7.809, 5.102, 18.04], [9.27, 9.412, 18.498], [0.699, 4.483, 22.331], [8.188, 1.546, 14.847], [2.07, 3.755, 16.441], [8.395, 10.369, 16.857], [6.182, 9.904, 19.427], [2.445, 5.762, 19.955], [6.003, 10.224, 14.887], [7.761, 6.496, 16.487], [3.843, 8.965, 15.522], [7.353, 6.333, 14.13], [1.223, 1.567, 14.783], [0.587, 8.278, 17.893], [4.345, 0.267, 16.376], [0.656, 6.864, 20.04], [8.937, 3.381, 13.002], [3.117, 4.647, 11.293], [2.436, 4.816, 14.861], [0.618, 6.743, 16.74], [3.149, 3.696, 13.514], [7.454, 1.704, 20.316], [4.25, 5.534, 18.029], [3.59, 8.192, 18.068], [9.998, 2.556, 11.477], [9.66, 2.889, 16.94], [7.825, 1.938, 16.881], [4.172, 7.029, 19.862], [4.282, 2.068, 15.183], [9.037, 7.27, 13.941], [9.634, 6.666, 15.646], [7.839, 10.181, 15.043], [4.765, 7.158, 14.079]]}, "run_times": ["melt and quench of 2 cells with the learned potential PET-MAD, 64 runs (174 atoms): 2,272 to 5,808 s each on 4 vCPUs (AMD EPYC, Intel Xeon).", "r²SCAN relaxation, 127 runs (174 atoms): 98 to 1,355 s each on 16 vCPUs (AMD EPYC, Intel Xeon).", "HSE06 single point, 4 runs (174 atoms): 565 to 763 s each on 16 vCPUs (AMD EPYC)."]}